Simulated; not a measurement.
{"material": "amorphous Al₀.₅Si₀.₅O₁.₅N₀.₁₇ on 4H-SiC", "family": "amorphous insulators on GaN and silicon carbide", "design": {"channel": "4H-SiC", "host": "Al", "guest": "Si", "share": 0.5, "nitrogen": 0.1}, "what": "one cell of amorphous Al₀.₅Si₀.₅O₁.₅N₀.₁₇", "formula": "Al23N7O70Si23", "method": "Quenched from the melt with the learned potential PET-MAD, which also gave the vibrations, and relaxed with its cell in r²SCAN (our DFT code). The gap with vibrations is from one snapshot, so its difference from the gap at rest is noisy. A gap is at Γ. It passes over one filled level for every 20 anions, and up to as many empty ones that are spread over fewer than ten atoms. The optical permittivity is from r²SCAN in VASP.", "check_against_measurements": {"summary": "Barriers for holes were compared with 18 photoemission values from three groups, mostly of simple oxides on GaN. A change of insulator within one group's values was 0.63 eV off, against 1.03 eV for predicting no change, but among the metal oxides alone it was hardly better than predicting no change. Barriers for electrons failed the same check (1.6 eV off, no better than no change), and oxynitrides, the interface's own dipole and the other properties are unchecked.", "properties": {"barrier for holes": {"bar": "missed, with an error in a change of 0.63 eV, where 0.5 was allowed and predicting no change gives 1.03", "least_change_taken_as_resolved": "0.65 eV"}}, "failed": {"barrier for electrons": "an error in a change of 1.63 eV, against a bar of 0.50 and 1.60 for predicting no change"}}, "known_limit": "Against 12 measured cases on GaN and SiC, ten of this method's conduction edges were within about 0.8 eV, as often high as low. MgO's was about 3 eV too low, and that of an oxide of Al and Ti 1.5 eV too high. So a change in the barrier for electrons between insulators was no better than predicting none.", "caveats": ["By our own rule, a cell is partly crystallised if its cations' strongest Bragg peak is over half a perfect crystal's. Glassy ones have 0.15 to 0.4 of it, and some lie between.", "The hybrid's gaps of these glasses can miss those of real films by about 2 eV either way. Silica's is 9.9 eV against a measured 8.9 (Afanas'ev and Stesmans, 2000), and MgO's barriers on GaN are 2.3 eV for holes and 0.1 for electrons, against a measured 1.2 and 2.8 (Supardan and colleagues, 2019)."], "quench_ps": 13.8, "partly_crystallised": false, "density_g_cm3": 2.454, "optical_permittivity_zz": 2.399, "gap_ev": {"r2scan": 4.76, "hse06": 5.855, "dielectric_dependent_pbe0": 8.263, "dielectric_dependent_pbe0_with_vibrations": 7.858}, "cations": {"Al": {"anions_around": 4.13, "median_bond_angstrom": 1.796}, "Si": {"anions_around": 4.0, "median_bond_angstrom": 1.629}}, "largest_force_left_ev_angstrom": 0.04, "structure_from_learned_potential": {"lattice_angstrom": [[11.922, 0.0, 0.0], [0.0, 11.922, 0.0], [0.0, 0.0, 11.922]], "sites_fractional": [["Al", 0.3656, 0.7357, 0.8228], ["Al", 0.7033, 0.2497, 0.1912], ["O", 0.6775, 0.5788, 0.7347], ["Al", 0.4096, 0.9508, 0.6367], ["N", 0.059, 0.6932, 0.2428], ["O", 0.1385, 0.3796, 0.1354], ["O", 0.4974, 0.2333, 0.4076], ["Si", 0.6625, 0.9525, 0.2666], ["Si", 0.4759, 0.1386, 0.7206], ["O", 0.6296, 0.8404, 0.8943], ["Si", 0.1472, 0.6101, 0.5807], ["O", 0.67, 0.3174, 0.8999], ["Al", 0.2129, 0.7952, 0.6521], ["O", 0.2912, 0.4918, 0.031], ["N", 0.3738, 0.1143, 0.2657], ["O", 0.5561, 0.2253, 0.196], ["Al", 0.8588, 0.9049, 0.7098], ["Si", 0.221, 0.5317, 0.9187], ["O", 0.382, 0.1416, 0.0466], ["Si", 0.9524, 0.8668, 0.9615], ["O", 0.515, 0.4507, 0.8133], ["O", 0.8751, 0.1751, 0.7449], ["O", 0.694, 0.7455, 0.5241], ["O", 0.8271, 0.5716, 0.5809], ["O", 0.4826, 0.3511, 0.007], ["Si", 0.4117, 0.8064, 0.0951], ["O", 0.1239, 0.2026, 0.2692], ["O", 0.8254, 0.4304, 0.3583], ["Al", 0.2156, 0.683, 0.2391], ["O", 0.7518, 0.2258, 0.3296], ["O", 0.8722, 0.6804, 0.4025], ["Al", 0.9882, 0.891, 0.5399], ["Al", 0.817, 0.1096, 0.3998], ["O", 0.9426, 0.3223, 0.1961], ["O", 0.9658, 0.0826, 0.401], ["Al", 0.5825, 0.8049, 0.4566], ["O", 0.94, 0.001, 0.6263], ["O", 0.2531, 0.5414, 0.2457], ["Si", 0.0708, 0.0807, 0.3169], ["Si", 0.7783, 0.33, 0.4325], ["O", 0.0657, 0.9377, 0.9728], ["O", 0.2184, 0.0156, 0.1311], ["O", 0.1752, 0.0194, 0.3711], ["Al", 0.9767, 0.4826, 0.8809], ["O", 0.3327, 0.3336, 0.2023], ["Al", 0.7428, 0.0388, 0.0312], ["O", 0.3215, 0.8495, 0.733], ["Si", 0.2562, 0.4443, 0.1537], ["O", 0.3387, 0.8776, 0.515], ["O", 0.8914, 0.5704, 0.1517], ["N", 0.8975, 0.7851, 0.6135], ["O", 0.4696, 0.7116, 0.4419], ["O", 0.5833, 0.1641, 0.6276], ["Si", 0.3113, 0.2326, 0.5842], ["O", 0.4184, 0.3174, 0.598], ["Al", 0.9602, 0.7074, 0.74], ["O", 0.8052, 0.3945, 0.7056], ["O", 0.8625, 0.2419, 0.5007], ["O", 0.6239, 0.8394, 0.3217], ["Al", 0.6363, 0.0208, 0.6083], ["Al", 0.2145, 0.9013, 0.4358], ["Al", 0.2804, 0.2261, 0.3154], ["O", 0.1376, 0.4824, 0.6164], ["Si", 0.5633, 0.7492, 0.9693], ["O", 0.3051, 0.7438, 0.141], ["Si", 0.9452, 0.6945, 0.1479], ["Al", 0.8678, 0.1355, 0.6096], ["O", 0.0562, 0.1789, 0.0615], ["O", 0.6668, 0.3543, 0.501], ["O", 0.8902, 0.3654, 0.9266], ["O", 0.0734, 0.6431, 0.4707], ["O", 0.0329, 0.3741, 0.776], ["O", 0.8527, 0.9473, 0.0003], ["O", 0.9665, 0.7427, 0.0196], ["N", 0.3613, 0.1051, 0.6377], ["O", 0.6628, 0.0577, 0.9128], ["O", 0.7574, 0.0619, 0.5294], ["O", 0.2614, 0.2371, 0.4569], ["O", 0.2604, 0.6522, 0.8732], ["O", 0.0897, 0.5331, 0.952], ["O", 0.742, 0.3821, 0.1351], ["Si", 0.5633, 0.5764, 0.8051], ["O", 0.9334, 0.8368, 0.823], ["Si", 0.8006, 0.5278, 0.7079], ["Si", 0.3455, 0.739, 0.4726], ["Si", 0.0589, 0.2743, 0.1555], ["O", 0.1018, 0.6956, 0.6893], ["O", 0.2369, 0.4415, 0.8156], ["Si", 0.5373, 0.3365, 0.885], ["Si", 0.3466, 0.0502, 0.139], ["O", 0.8692, 0.7958, 0.1998], ["O", 0.4795, 0.2312, 0.8176], ["O", 0.5925, 0.6239, 0.9332], ["O", 0.475, 0.667, 0.7581], ["O", 0.6664, 0.9744, 0.1364], ["O", 0.7672, 0.1809, 0.0752], ["O", 0.5436, 0.9229, 0.5463], ["O", 0.2072, 0.278, 0.6647], ["O", 0.4201, 0.9356, 0.1287], ["Al", 0.0899, 0.037, 0.0736], ["Al", 0.8572, 0.4429, 0.2146], ["O", 0.4252, 0.7902, 0.9508], ["O", 0.5936, 0.0524, 0.3301], ["Si", 0.0019, 0.7049, 0.3726], ["N", 0.5147, 0.0008, 0.75], ["Al", 0.8924, 0.3102, 0.7822], ["O", 0.795, 0.9866, 0.3117], ["Al", 0.4353, 0.2624, 0.1063], ["Al", 0.5455, 0.2822, 0.5352], ["Si", 0.5041, 0.1498, 0.3062], ["Al", 0.9154, 0.9094, 0.2718], ["N", 0.9015, 0.5822, 0.7945], ["O", 0.2543, 0.7688, 0.3658], ["O", 0.721, 0.952, 0.7244], ["O", 0.0142, 0.0078, 0.2105], ["O", 0.5418, 0.7574, 0.104], ["Al", 0.7716, 0.3174, 0.0004], ["N", 0.2724, 0.6733, 0.5717], ["Si", 0.8157, 0.6948, 0.5277], ["O", 0.1333, 0.8836, 0.5617], ["Si", 0.1577, 0.3905, 0.7182], ["Si", 0.6242, 0.9622, 0.8304], ["O", 0.9952, 0.8512, 0.3938]]}, "structure_after_r2scan": {"lattice_angstrom": [[12.207, 0.069, 0.078], [0.069, 11.619, 0.16], [0.078, 0.16, 11.856]], "sites_fractional": [["Al", 0.3717, 0.7333, 0.8198], ["Al", 0.6921, 0.2532, 0.1915], ["O", 0.6856, 0.5791, 0.7392], ["Al", 0.4135, 0.947, 0.6365], ["N", 0.0612, 0.695, 0.2435], ["O", 0.1309, 0.3975, 0.1469], ["O", 0.497, 0.2251, 0.4103], ["Si", 0.6662, 0.9465, 0.265], ["Si", 0.4783, 0.1352, 0.7228], ["O", 0.6319, 0.833, 0.903], ["Si", 0.1498, 0.6092, 0.5823], ["O", 0.6679, 0.3203, 0.9026], ["Al", 0.2144, 0.7952, 0.6543], ["O", 0.2869, 0.4917, 0.0315], ["N", 0.3717, 0.1084, 0.2683], ["O", 0.5476, 0.2312, 0.1954], ["Al", 0.859, 0.9054, 0.7081], ["Si", 0.2209, 0.528, 0.9157], ["O", 0.3789, 0.1476, 0.0467], ["Si", 0.9578, 0.8762, 0.9571], ["O", 0.5184, 0.4492, 0.8006], ["O", 0.8737, 0.1652, 0.7493], ["O", 0.6992, 0.7423, 0.5272], ["O", 0.832, 0.5656, 0.5826], ["O", 0.4801, 0.3586, 0.0019], ["Si", 0.4079, 0.8034, 0.0919], ["O", 0.1207, 0.2099, 0.2703], ["O", 0.8167, 0.4376, 0.355], ["Al", 0.2143, 0.6885, 0.2406], ["O", 0.7414, 0.2302, 0.3303], ["O", 0.878, 0.6797, 0.404], ["Al", 0.992, 0.8924, 0.5393], ["Al", 0.8114, 0.1119, 0.3995], ["O", 0.9389, 0.3235, 0.1952], ["O", 0.9575, 0.0881, 0.3944], ["Al", 0.5853, 0.7974, 0.4607], ["O", 0.9368, 0.0038, 0.62], ["O", 0.2574, 0.5453, 0.2505], ["Si", 0.0646, 0.0861, 0.3154], ["Si", 0.7672, 0.3359, 0.431], ["O", 0.0656, 0.9523, 0.9667], ["O", 0.219, 0.0172, 0.1306], ["O", 0.1678, 0.026, 0.3721], ["Al", 0.9794, 0.4771, 0.884], ["O", 0.3251, 0.3321, 0.202], ["Al", 0.7415, 0.0364, 0.0291], ["O", 0.3231, 0.8487, 0.7306], ["Si", 0.2523, 0.449, 0.1579], ["O", 0.3395, 0.8811, 0.5138], ["O", 0.8959, 0.5738, 0.1479], ["N", 0.9002, 0.7835, 0.6135], ["O", 0.4698, 0.71, 0.4459], ["O", 0.5824, 0.1647, 0.6285], ["Si", 0.3139, 0.2314, 0.5846], ["O", 0.4147, 0.3217, 0.5947], ["Al", 0.9645, 0.7062, 0.7416], ["O", 0.811, 0.3875, 0.7117], ["O", 0.8508, 0.2456, 0.5002], ["O", 0.631, 0.8309, 0.3252], ["Al", 0.6338, 0.016, 0.6105], ["Al", 0.2178, 0.9075, 0.437], ["Al", 0.275, 0.2204, 0.3159], ["O", 0.1386, 0.4779, 0.6203], ["Si", 0.5606, 0.7396, 0.9736], ["O", 0.2983, 0.7468, 0.135], ["Si", 0.9513, 0.6991, 0.1479], ["Al", 0.8577, 0.1373, 0.611], ["O", 0.0663, 0.1935, 0.0593], ["O", 0.6571, 0.3618, 0.4987], ["O", 0.8907, 0.3588, 0.9302], ["O", 0.0768, 0.6434, 0.4723], ["O", 0.0362, 0.3639, 0.7814], ["O", 0.8556, 0.9539, 0.9931], ["O", 0.9766, 0.7503, 0.0196], ["N", 0.3675, 0.1033, 0.6408], ["O", 0.6619, 0.0561, 0.9115], ["O", 0.7528, 0.06, 0.5308], ["O", 0.2635, 0.2353, 0.4579], ["O", 0.2661, 0.6477, 0.864], ["O", 0.0917, 0.5336, 0.945], ["O", 0.7392, 0.3868, 0.1335], ["Si", 0.5692, 0.576, 0.8018], ["O", 0.9396, 0.8407, 0.8204], ["Si", 0.806, 0.5242, 0.7124], ["Si", 0.347, 0.7396, 0.4721], ["Si", 0.0578, 0.2851, 0.1571], ["O", 0.1039, 0.6942, 0.6911], ["O", 0.2367, 0.4303, 0.8192], ["Si", 0.5385, 0.3363, 0.8825], ["Si", 0.3446, 0.0506, 0.1386], ["O", 0.875, 0.8013, 0.1995], ["O", 0.4832, 0.2274, 0.8203], ["O", 0.5888, 0.6124, 0.935], ["O", 0.4853, 0.6736, 0.7551], ["O", 0.6711, 0.9603, 0.1328], ["O", 0.7582, 0.18, 0.0787], ["O", 0.5441, 0.9181, 0.5471], ["O", 0.2097, 0.2694, 0.6675], ["O", 0.4196, 0.9351, 0.123], ["Al", 0.0949, 0.046, 0.0709], ["Al", 0.8524, 0.4456, 0.2117], ["O", 0.4271, 0.7863, 0.9484], ["O", 0.5917, 0.0484, 0.3199], ["Si", 0.0043, 0.7059, 0.3738], ["N", 0.5188, 0.9934, 0.751], ["Al", 0.8989, 0.3009, 0.7876], ["O", 0.7926, 0.9891, 0.3098], ["Al", 0.4306, 0.2695, 0.1041], ["Al", 0.5403, 0.2843, 0.5333], ["Si", 0.4993, 0.1463, 0.3052], ["Al", 0.916, 0.9164, 0.2716], ["N", 0.9033, 0.5791, 0.7975], ["O", 0.258, 0.7738, 0.3645], ["O", 0.7215, 0.9455, 0.7261], ["O", 0.0154, 0.0142, 0.2071], ["O", 0.5314, 0.7448, 0.1078], ["Al", 0.7685, 0.3191, 0.0005], ["N", 0.2721, 0.6725, 0.5721], ["Si", 0.8203, 0.6932, 0.5292], ["O", 0.1345, 0.8855, 0.5617], ["Si", 0.1588, 0.3819, 0.7226], ["Si", 0.6264, 0.9565, 0.833], ["O", 0.9952, 0.8546, 0.3933]]}, "run_times": ["r²SCAN and HSE06 on the channel's crystal in our DFT code (8 atoms): 8 s on 16 vCPUs (Intel Xeon).", "melt, quench and vibrations of the glass with PET-MAD, 6 runs (123 atoms): 2,632 to 2,763 s each on 4 vCPUs (AMD EPYC).", "r²SCAN relaxation of the glass in our DFT code, 6 runs (123 atoms): 181 to 323 s each on 16 vCPUs (AMD EPYC, Intel Xeon).", "levels of the glass in our DFT code, once with HSE06 and twice with dielectric-dependent PBE0, 6 runs (123 atoms): 155 to 327 s each on 16 vCPUs (AMD EPYC).", "melt and quench of the insulator on the channel with PET-MAD, 10 runs (292 atoms): 1,118 to 3,068 s each on 16 vCPUs (AMD EPYC).", "r²SCAN relaxation of the stack in our DFT code, 10 runs (388 atoms): 164 to 486 s each on 16 vCPUs (AMD EPYC, Intel Xeon)."]}